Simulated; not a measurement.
{"formula": "SrFe12O19", "space_group": "P6_3/mmc", "property": "relaxed structure and ground state", "method": {"name": "RPBE", "program": "dft", "in_general": "The crystal is relaxed with density functional theory in a plane-wave PAW code, using RPBE, a GGA functional, with spin. DFT starts from a learned potential's guess (PET-MAD or PET-OMat) where that lies near the starting structure, and from the starting structure too where the guess goes far. A few collinear magnetic orders are tried wherever a moment survives, and the relaxation keeps the starting symmetry unless such an order lowers it. All this is at 0 K, for perfectly ordered crystals, without zero-point energy, spin–orbit coupling, a Hubbard U or long-range dispersion forces."}, "values": {"volume_Å3_per_atom": 11.18, "density_g_per_cm3": 4.93, "formation_energy_eV_per_atom": -1.266, "band_gap_eV": 0.13, "least_direct_gap_eV": 0.47, "magnetic_order": "ferrimagnetic", "net_spin_moment_μB_per_formula_unit": 20.0, "largest_atomic_spin_moment_μB": 3.64}, "structure": {"cell": {"a": 5.933, "c": 23.461}, "sites": [["Sr", "2c", "1/3", "2/3", 0.25], ["Fe", "2a", 0, 0, 0], ["Fe", "2b", 0, 0, 0.25], ["Fe", "4f", "1/3", "2/3", 0.5259], ["Fe", "4f", "1/3", "2/3", 0.6904], ["Fe", "12k", 0.1694, 0.3388, 0.1089], ["O", "4e", 0, 0, 0.1513], ["O", "4f", "1/3", "2/3", 0.0556], ["O", "6h", 0.8185, 0.637, 0.25], ["O", "12k", 0.1589, 0.3178, 0.552], ["O", "12k", 0.4982, 0.9964, 0.1519]], "relaxed_in": "RPBE", "starting_structure": "a measured one from the Crystallography Open Database", "before_relaxation": {"space_group": "P6_3/mmc", "cell": {"a": 5.886, "c": 23.054}, "sites": [["Sr", "2c", "1/3", "2/3", 0.25], ["Fe", "2a", 0, 0, 0], ["Fe", "2b", 0, 0, 0.25], ["Fe", "4f", "1/3", "2/3", 0.5258], ["Fe", "4f", "1/3", "2/3", 0.6902], ["Fe", "12k", 0.1674, 0.3348, 0.1091], ["O", "4e", 0, 0, 0.1527], ["O", "4f", "1/3", "2/3", 0.0602], ["O", "6h", 0.8185, 0.637, 0.25], ["O", "12k", 0.1596, 0.3192, 0.5553], ["O", "12k", 0.4871, 0.9742, 0.1533]]}}, "measured": ["Measured at 293 K: a = 5.886 Å and c = 23.054 Å (Lepoittevin, Journal of Solid State Chemistry, 2016; COD 1561394). The relaxed volume is 3.4% larger. In the measured cell, the relaxed fractional coordinates put every atom within 0.12 Å of its measured place."], "notes_on_the_results": {"notes": ["Relaxed SrFe₁₂O₁₉: space group P6_3/mmc, 64 atoms in the primitive cell, 11.18 Å³ per atom, 4.93 g/cm³", "Neighbours: Sr has 12 O (6 at 2.86 and 6 at 2.97 Å) [SrO₁₂ anticuboctahedron]. Fe1 and Fe4 have 6 O at 1.95 to 2.09 Å [FeO₆ octahedron, angles 80 to 100°]. Fe2 has 5 O (3 at 1.87 and 2 at 2.32 Å) [distorted FeO₅ trigonal bipyramid]. Fe3 has 4 O (3 at 1.89 and 1 at 1.91 Å) [FeO₄ tetrahedron]. Fe5 has 6 O at 1.97 to 2.15 Å [FeO₆ octahedron, angles 82 to 97°]. O1 has 4 Fe (3 at 2.00 and 1 at 2.32 Å). O2 and O4 have 4 Fe at 1.89 to 2.15 Å. O3 has 3 Fe (1 at 1.87 and 2 at 2.09 Å) and 2 Sr at 2.97 Å. O5 has 3 Fe (1 at 1.95 and 2 at 1.97 Å) and 1 Sr at 2.86 Å. The shortest Fe–Fe distance is 2.80 Å and Sr–Fe 3.43 Å.", "Formation energy: −1.266 eV per atom, from fcc Sr (space group Fm-3m, ferromagnetic in RPBE, unlike the real metal), ferromagnetic bcc Fe (space group Im-3m) and O₂ molecules.", "Magnetism: ferrimagnetic, with a net moment of 20.00 μB per formula unit (μ₀M = 0.652 T). Spins are parallel out to 3.09 Å, and opposed in all of the Fe1–Fe3 pairs at 3.48 Å and in all of the Fe4–Fe5 pairs at 3.53 Å. The moments within atomic spheres, whose radii are about 0.4 of each atom's shortest bond and so grow with it, are Fe1 3.64, Fe2 3.32, Fe3 −3.27, Fe4 −3.28, Fe5 3.59, O1 0.41, O2 0.12, O3 0.08, O4 0.09, O5 0.19 μB.", "This is the lowest state found from 110 collinear starts. On one structure close to the final one, rougher runs with fewer k-points give the states these energies in meV per Fe, by the share of pairs that are opposed: this order (none of Fe4–Fe4 at 2.80 Å, none of Fe1–Fe5 at 3.09 Å, all of Fe1–Fe3 at 3.48 Å and all of Fe2–Fe4 at 3.70 Å), −419; none of Fe4–Fe4 at 2.80 Å, none of Fe1–Fe5 at 3.09 Å, all of Fe1–Fe3 at 3.48 Å and none of Fe2–Fe4 at 3.70 Å, −369; half of Fe4–Fe4 at 2.80 Å, all of Fe1–Fe5 at 3.09 Å, none of Fe1–Fe3 at 3.48 Å and 1/4 of Fe2–Fe4 at 3.70 Å, −321; all of Fe4–Fe4 at 2.80 Å, half of Fe1–Fe5 at 3.09 Å, half of Fe1–Fe3 at 3.48 Å and half of Fe2–Fe4 at 3.70 Å, −321; parallel, 0. With each relaxed and with the full k-points, this state lies 331 meV per Fe below parallel spins. The list leaves out further states, from −309 up.", "Band gap (RPBE): 0.13 eV, from the top of the valence bands at a point near k = (0.07, 0, 0) in the majority spin to the bottom of the conduction bands at Γ in the other. At their nearest, the two edges' k-points lie 0.09 Å⁻¹ apart. The least direct gap within one spin is 0.47 eV, at Γ. Here k is in the reciprocal axes of the conventional cell."]}, "run_times": {"this_calculation": ["The learned potential PET-OMat, first guess at the structure, which DFT may not use (64 atoms): 16 s on 4 vCPUs (Intel Xeon).", "RPBE single point, 3 runs (64 atoms): from 30 s (50 k-points, light settings) to 95 s (16 k-points, spin-polarised) on 4 vCPUs (AMD EPYC), summing to 3.2 min.", "RPBE single point, 103 runs (spin-polarised): from 17 s to 6.4 min (both of those: 64 atoms, 50 k-points, light settings) on 16 vCPUs, summing to 1.9 h.", "RPBE relaxation, 10 runs (64 atoms, spin-polarised): from 60 s (98 k-points, 2 steps) to 16 min (98 k-points, 9 steps) on 16 vCPUs, summing to 52 min.", "RPBE single point, 10 runs (64 atoms, 50 k-points, spin-polarised, light settings): 59 s to 7.4 min each on 16 vCPUs, summing to 28 min.", "RPBE single point with band energies, 2 runs (64 atoms, 98 k-points, spin-polarised): 51 s (bands at 13 k-points) and 2.3 min (bands at 44 k-points) on 16 vCPUs.", "Together these used 54 vCPU-hours."]}}